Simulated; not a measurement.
{"formula": "C14H12BF2NO2", "space_group": "Cc", "property": "electric field gradients and quadrupole couplings", "method": {"name": "r²SCAN+rVV10", "program": "dft", "known_error": "In our tests on 74 crystals, 83 quadrupole couplings of various elements lay typically 10% from the measured ones, and within 25% four times in five, though small ones can be far off."}, "notes": ["The gradients are for atoms at rest. Vzz is the tensor's principal value of largest size. A coupling is the size of eQVzz/h, for the isotope's tabulated quadrupole moment Q (Stone, IAEA, INDC(NDS)-0833, 2021). A site's number counts its element's sites in the structure's order.", "Our tests had no ²H, and no ¹⁴N in a molecule. Where water or a CH₃, NH₃ or NH₄ group turns, a measured coupling is an average, and can be far smaller.", "The remaining notes are on the crystal's structure and ground state.", "In a crystal of molecules, the gap in r²SCAN+rVV10 was typically 35 to 45% narrower than by G₀W₀ in our tests."], "caution": "Some of these results are doubtful; see the notes after them.", "structure": {"cell": {"a": 18.853, "b": 6.193, "c": 12.678, "beta": 125.51}, "sites": [["C", "4a", 0, 0.033, 0], ["C", "4a", 0.0369, 0.1873, 0.3783], ["C", "4a", 0.0472, -0.0061, 0.4453], ["C", "4a", 0.0799, 0.2123, 0.3192], ["C", "4a", 0.1027, 0.169, 0.955], ["C", "4a", 0.135, 0.0501, 0.3313], ["C", "4a", 0.1471, 0.1403, 0.8997], ["C", "4a", 0.225, 0.3273, 0.6991], ["C", "4a", 0.318, 0.3691, 0.5908], ["C", "4a", 0.3154, 0.4663, 0.1639], ["C", "4a", 0.3583, 0.271, 0.1817], ["C", "4a", 0.3637, 0.401, 0.5371], ["C", "4a", 0.4038, 0.2403, 0.1287], ["C", "4a", 0.4075, 0.4055, 0.0568], ["H", "4a", -0.0001, 0.1895, 0.0385], ["H", "4a", 0.0712, 0.3606, 0.2676], ["H", "4a", 0.1101, 0.3158, 1.0071], ["H", "4a", 0.1705, 0.0736, 0.2887], ["H", "4a", 0.1776, 0.298, 0.5956], ["H", "4a", 0.1917, 0.2633, 0.9106], ["H", "4a", 0.1906, 0.355, 0.7429], ["H", "4a", 0.2689, 0.1894, 0.7444], ["H", "4a", 0.2846, 0.2173, 0.5743], ["H", "4a", 0.356, 0.1458, 0.2392], ["H", "4a", 0.3636, 0.2756, 0.4775], ["H", "4a", 0.4381, 0.0898, 0.1457], ["B", "4a", 0.4659, 0.1413, 0.9651], ["O", "4a", 0.2726, 0.4793, 0.22], ["O", "4a", 0.4859, 0.1557, 0.8707], ["N", "4a", 0.457, 0.3739, 0.0062], ["F", "4a", 0.0335, 0.4648, 0.5773], ["F", "4a", 0.3888, 0.0284, 0.9114]], "relaxed_in": "r²SCAN+rVV10", "starting_structure": "a measured one from the Crystallography Open Database"}, "values": {"sites": {"C1": {"Vzz_1e21_V_per_m2": 3.98, "asymmetry": 0.59}, "C2": {"Vzz_1e21_V_per_m2": -3.55, "asymmetry": 0.28}, "C3": {"Vzz_1e21_V_per_m2": 1.49, "asymmetry": 0.59}, "C4": {"Vzz_1e21_V_per_m2": 2.21, "asymmetry": 0.25}, "C5": {"Vzz_1e21_V_per_m2": 3.36, "asymmetry": 0.25}, "C6": {"Vzz_1e21_V_per_m2": 3.48, "asymmetry": 0.09}, "C7": {"Vzz_1e21_V_per_m2": 2.5, "asymmetry": 0.11}, "C8": {"Vzz_1e21_V_per_m2": 4.61, "asymmetry": 0.07}, "C9": {"Vzz_1e21_V_per_m2": 1.99, "asymmetry": 0.2}, "C10": {"Vzz_1e21_V_per_m2": -3.58, "asymmetry": 0.05}, "C11": {"Vzz_1e21_V_per_m2": 2.39, "asymmetry": 0.25}, "C12": {"Vzz_1e21_V_per_m2": 2.86, "asymmetry": 0.17}, "C13": {"Vzz_1e21_V_per_m2": 2.88, "asymmetry": 0.23}, "C14": {"Vzz_1e21_V_per_m2": -2.61, "asymmetry": 0.58}, "H1": {"Vzz_1e21_V_per_m2": 2.65, "asymmetry": 0.06, "isotope": "2H", "quadrupole_coupling_size_MHz": 0.183, "highest_NQR_line_MHz": 0.14}, "H2": {"Vzz_1e21_V_per_m2": 2.83, "asymmetry": 0.07, "isotope": "2H", "quadrupole_coupling_size_MHz": 0.196, "highest_NQR_line_MHz": 0.15}, "H3": {"Vzz_1e21_V_per_m2": 2.83, "asymmetry": 0.07, "isotope": "2H", "quadrupole_coupling_size_MHz": 0.196, "highest_NQR_line_MHz": 0.15}, "H4": {"Vzz_1e21_V_per_m2": 2.84, "asymmetry": 0.05, "isotope": "2H", "quadrupole_coupling_size_MHz": 0.196, "highest_NQR_line_MHz": 0.15}, "H5": {"Vzz_1e21_V_per_m2": 2.71, "asymmetry": 0.09, "isotope": "2H", "quadrupole_coupling_size_MHz": 0.187, "highest_NQR_line_MHz": 0.145}, "H6": {"Vzz_1e21_V_per_m2": 2.9, "asymmetry": 0.07, "isotope": "2H", "quadrupole_coupling_size_MHz": 0.2, "highest_NQR_line_MHz": 0.154}, "H7": {"Vzz_1e21_V_per_m2": 2.82, "asymmetry": 0.1, "isotope": "2H", "quadrupole_coupling_size_MHz": 0.195, "highest_NQR_line_MHz": 0.151}, "H8": {"Vzz_1e21_V_per_m2": 2.66, "asymmetry": 0.09, "isotope": "2H", "quadrupole_coupling_size_MHz": 0.184, "highest_NQR_line_MHz": 0.142}, "H9": {"Vzz_1e21_V_per_m2": 2.9, "asymmetry": 0.09, "isotope": "2H", "quadrupole_coupling_size_MHz": 0.201, "highest_NQR_line_MHz": 0.155}, "H10": {"Vzz_1e21_V_per_m2": 2.84, "asymmetry": 0.06, "isotope": "2H", "quadrupole_coupling_size_MHz": 0.196, "highest_NQR_line_MHz": 0.15}, "H11": {"Vzz_1e21_V_per_m2": 2.8, "asymmetry": 0.08, "isotope": "2H", "quadrupole_coupling_size_MHz": 0.193, "highest_NQR_line_MHz": 0.149}, "H12": {"Vzz_1e21_V_per_m2": 2.89, "asymmetry": 0.07, "isotope": "2H", "quadrupole_coupling_size_MHz": 0.2, "highest_NQR_line_MHz": 0.153}, "B": {"Vzz_1e21_V_per_m2": -0.182, "asymmetry": 0.94, "Vzz_axis": "at 52° to its shortest bond (to F)", "isotope": "11B", "quadrupole_coupling_size_MHz": 0.178, "highest_NQR_line_MHz": 0.101}, "O1": {"Vzz_1e21_V_per_m2": 17.1, "asymmetry": 0.68, "isotope": "17O", "quadrupole_coupling_size_MHz": 10.6, "highest_NQR_line_MHz": 2.95}, "O2": {"Vzz_1e21_V_per_m2": 14.2, "asymmetry": 0.26, "isotope": "17O", "quadrupole_coupling_size_MHz": 8.77, "highest_NQR_line_MHz": 2.6}, "N": {"Vzz_1e21_V_per_m2": 3.23, "asymmetry": 0.67, "isotope": "14N", "quadrupole_coupling_size_MHz": 1.6, "highest_NQR_line_MHz": 1.46}, "F1": {"Vzz_1e21_V_per_m2": 14.1, "asymmetry": 0.03}, "F2": {"Vzz_1e21_V_per_m2": 14.8, "asymmetry": 0.04}}}, "ground_state": {"method": "r²SCAN+rVV10", "program": "dft", "energy_above_hull_meV_per_atom": 203, "magnetic_order": "none"}, "notes_on_the_results": {"notes": ["By Löwdin's projections, B's p orbital along the axis of Vzz holds 0.55 electrons, and the two across it 0.55 each on average. These counts move charge from anions to cations, so they compare only between sites with like neighbours, and to about 0.03 electron. In our tests an imbalance of under 0.2 electron followed the gradient poorly.", "Where the asymmetry is near 1, Vzz's sign and axis say little.", "The remaining notes are on the crystal's structure and ground state.", "Its volume ends 7% smaller than in the measured structure from which it began. The calculation leaves out thermal and zero-point expansion."]}, "run_times": {"this_property": ["r²SCAN+rVV10 single point with electric field gradients (64 atoms, 72 k-points): 29 s on 16 vCPUs (AMD EPYC).", "r²SCAN+rVV10 single point (64 atoms, 72 k-points): 37 s on 16 vCPUs (AMD EPYC).", "Together these used 18 vCPU-minutes."]}}